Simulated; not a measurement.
{"formula": "AgZnCo2F8", "space_group": "Cmmm", "property": "infrared spectrum", "method": {"name": "r²SCAN+U (U = 2.3 eV on Co), from the harmonic vibrations at Γ and the Born charges, with those charges from Berry phases, and with the electronic permittivity in HSE06", "program": "dft", "known_error": "In our tests of r²SCAN on 200 measured infrared and Raman lines of 41 crystals, half of the frequencies were within 1.6% and nine in ten within 7%, soft ones worst, but no intensity was compared with a measurement; none of those tests was on a magnet."}, "notes": ["In our tests HSE06's electronic permittivity was 5% below the measured one in MnO, and 7 to 25% below PBEsol+U's in four oxides.", "By symmetry, the optical modes are 5Ag + 3B1g + 3B2g + 4B3g, seen in Raman spectra alone; 6B1u + 5B2u + 6B3u, seen in infrared spectra alone; and Au, seen in neither.", "Only a few kinds of bond are examined in naming a mode's motion, so it may also stretch others.", "The magnetic order has less symmetry than the atoms, and the modes are averaged over its domains, so any splitting that it causes is left out.", "The lines are at their harmonic, transverse frequencies. Stability away from Γ wasn't calculated. Intensities are areas, averaged over directions and for a mole of the formula as it's written. A relative one has the largest as 100, and is null where symmetry forbids the line. Brackets give the direction of the field that is absorbed. Only the main shares of the kinetic energy are given.", "The remaining notes are on the crystal's structure and ground state.", "r²SCAN+U can choose the wrong magnetic order, or give one to a crystal that really has none."], "caution": "Some of these results are doubtful; see the notes after them.", "values": {"infrared_active_lines": 17, "strongest_line_cm-1": 395, "its_intensity_km_per_mol": 701, "total_intensity_km_per_mol": 2805, "highest_polar_longitudinal_frequency_cm-1": 503, "lines": [{"frequency_cm-1": 48, "symmetry": "B2g", "relative_intensity": null, "raman_active": true, "kinetic_energy": "F 95%"}, {"frequency_cm-1": 51, "symmetry": "B1g", "relative_intensity": null, "raman_active": true, "kinetic_energy": "F 100%"}, {"frequency_cm-1": 86, "symmetry": "B3u (∥ a)", "relative_intensity": 0, "raman_active": false, "kinetic_energy": "Ag 58%, Zn 30%"}, {"frequency_cm-1": 123, "symmetry": "B2u (∥ b)", "relative_intensity": 3, "raman_active": false, "kinetic_energy": "Ag 46%, F 40%"}, {"frequency_cm-1": 130, "symmetry": "B3g", "relative_intensity": null, "raman_active": true, "kinetic_energy": "Co 66%, F 34%"}, {"frequency_cm-1": 139, "symmetry": "B1u (∥ c)", "relative_intensity": 0, "raman_active": false, "kinetic_energy": "Co 42%, Ag 32%, F 16%"}, {"frequency_cm-1": 144, "symmetry": "B3g", "relative_intensity": null, "raman_active": true, "kinetic_energy": "F 73%, Co 27%"}, {"frequency_cm-1": 155, "symmetry": "B2u (∥ b)", "relative_intensity": 30, "raman_active": false, "kinetic_energy": "F 56%, Zn 21%, Co 19%"}, {"frequency_cm-1": 158, "symmetry": "B1g", "relative_intensity": null, "raman_active": true, "kinetic_energy": "F 100%"}, {"frequency_cm-1": 159, "symmetry": "Au", "relative_intensity": null, "raman_active": false, "kinetic_energy": "F 100%"}, {"frequency_cm-1": 164, "symmetry": "B3u (∥ a)", "relative_intensity": 6, "raman_active": false, "kinetic_energy": "F 90%"}, {"frequency_cm-1": 181, "symmetry": "B3u (∥ a)", "relative_intensity": 22, "raman_active": false, "kinetic_energy": "F 72%, Zn 19%"}, {"frequency_cm-1": 182, "symmetry": "B2g", "relative_intensity": null, "raman_active": true, "kinetic_energy": "Co 68%, F 32%"}, {"frequency_cm-1": 217, "symmetry": "B1u (∥ c)", "relative_intensity": 0, "raman_active": false, "kinetic_energy": "Zn 58%, Ag 31%"}, {"frequency_cm-1": 226, "symmetry": "B3g", "relative_intensity": null, "raman_active": true, "kinetic_energy": "F 100%", "motion": "stretches Co–F"}, {"frequency_cm-1": 235, "symmetry": "B2u (∥ b)", "relative_intensity": 0, "raman_active": false, "kinetic_energy": "Co 49%, Zn 43%"}, {"frequency_cm-1": 243, "symmetry": "B1g", "relative_intensity": null, "raman_active": true, "kinetic_energy": "F 100%"}, {"frequency_cm-1": 261, "symmetry": "B3u (∥ a)", "relative_intensity": 0, "raman_active": false, "kinetic_energy": "Co 48%, F 25%, Zn 21%"}, {"frequency_cm-1": 264, "symmetry": "Ag", "relative_intensity": null, "raman_active": true, "kinetic_energy": "Co 88%"}, {"frequency_cm-1": 308, "symmetry": "B1u (∥ c)", "relative_intensity": 25, "raman_active": false, "kinetic_energy": "F 81%", "motion": "stretches Co–F"}, {"frequency_cm-1": 310, "symmetry": "B3g", "relative_intensity": null, "raman_active": true, "kinetic_energy": "F 93%", "motion": "stretches Co–F"}, {"frequency_cm-1": 326, "symmetry": "B1u (∥ c)", "relative_intensity": 86, "raman_active": false, "kinetic_energy": "F 80%"}, {"frequency_cm-1": 332, "symmetry": "B3u (∥ a)", "relative_intensity": 2, "raman_active": false, "kinetic_energy": "F 92%"}, {"frequency_cm-1": 346, "symmetry": "Ag", "relative_intensity": null, "raman_active": true, "kinetic_energy": "F 98%", "motion": "stretches Zn–F"}, {"frequency_cm-1": 362, "symmetry": "B1u (∥ c)", "relative_intensity": 19, "raman_active": false, "kinetic_energy": "F 85%", "motion": "stretches Co–F"}, {"frequency_cm-1": 363, "symmetry": "Ag", "relative_intensity": null, "raman_active": true, "kinetic_energy": "F 94%", "motion": "stretches Co–F"}, {"frequency_cm-1": 375, "symmetry": "B2u (∥ b)", "relative_intensity": 0, "raman_active": false, "kinetic_energy": "F 85%", "motion": "stretches Zn–F and Co–F"}, {"frequency_cm-1": 395, "symmetry": "B2u (∥ b)", "relative_intensity": 100, "raman_active": false, "kinetic_energy": "F 84%", "motion": "stretches Co–F"}, {"frequency_cm-1": 395, "symmetry": "B2g", "relative_intensity": null, "raman_active": true, "kinetic_energy": "F 72%, Co 28%", "motion": "stretches Co–F"}, {"frequency_cm-1": 422, "symmetry": "B3u (∥ a)", "relative_intensity": 86, "raman_active": false, "kinetic_energy": "F 77%, Co 22%", "motion": "stretches Co–F"}, {"frequency_cm-1": 427, "symmetry": "B1u (∥ c)", "relative_intensity": 19, "raman_active": false, "kinetic_energy": "F 95%", "motion": "stretches Co–F and Zn–F"}, {"frequency_cm-1": 435, "symmetry": "Ag", "relative_intensity": null, "raman_active": true, "kinetic_energy": "F 100%", "motion": "stretches Co–F"}, {"frequency_cm-1": 493, "symmetry": "Ag", "relative_intensity": null, "raman_active": true, "kinetic_energy": "F 96%", "motion": "stretches Co–F and Zn–F"}]}, "structure": {"cell": {"a": 6.71, "b": 6.651, "c": 6.611}, "sites": [["Ag", "2a", 0, 0, 0], ["Zn", "2d", 0, 0, 0.5], ["Co", "4l", 0, 0.5, 0.2594], ["F", "4i", 0, 0.3155, 0], ["F", "4j", 0, 0.3037, 0.5], ["F", "8o", 0.206, 0, 0.2743]], "relaxed_in": "r²SCAN+U (U = 2.3 eV on Co)", "starting_structure": "a calculated one from the Alexandria database"}, "ground_state": {"method": "r²SCAN+U", "program": "dft", "energy_above_hull_meV_per_atom": 30, "magnetic_order": "antiferromagnetic"}, "notes_on_the_results": {"notes": ["The second strongest line, at 326 cm⁻¹, is 86% as strong as the strongest, so a small error could make them change places.", "The Born charges, as means over directions and each element's atoms, are 2.28 for Ag, 2.42 for Zn, 2.17 for Co and −1.13 for F. A line's dipole needn't follow from the mean Born charges, since their principal values run from 1.81 to 2.89 for Ag, from 1.91 to 2.95 for Zn and from −1.82 to −0.48 for F.", "The remaining notes are on the crystal's structure and ground state.", "In its magnetic order, a distortion shifts atoms by up to 0.01 Å, which is averaged out in the structure that is given.", "The crystal has moments on Ag, which has no U, and in our tests on such compounds the gap in r²SCAN+U was typically a third of HSE06's."]}, "run_times": {"this_property": ["r²SCAN+U finite-difference Γ-point phonons with their ground state (24 atoms, 120 k-points, spin-polarised): 67 min on 16 vCPUs (Intel Xeon).", "r²SCAN+U single point with Berry-phase polarisation, 43 runs (24 atoms, 192 k-points, spin-polarised): 34 s to 4.2 min each on 16 vCPUs, summing to 1.7 h.", "HSE06 single point (24 atoms, 30 k-points, spin-polarised): 30 min on 16 vCPUs (Intel Xeon).", "HSE06 DFPT permittivity and Born charges with their ground state (24 atoms, 30 k-points, further k-points of its own for the field's response, spin-polarised): 26 min on 32 vCPUs (Intel Xeon).", "Together these used 66 vCPU-hours."]}}